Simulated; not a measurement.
{"material": "amorphous Zr₀.₉Mg₀.₁O₁.₉ on 4H-SiC", "family": "amorphous insulators on GaN and silicon carbide", "design": {"channel": "4H-SiC", "host": "Zr", "guest": "Mg", "share": 0.1, "nitrogen": 0}, "what": "one cell of amorphous Zr₀.₉Mg₀.₁O₁.₉", "formula": "Mg4Zr32O68", "method": "Quenched from the melt with the learned potential PET-MAD, which also gave the vibrations, and relaxed with its cell in r²SCAN (our DFT code). The gap with vibrations is from one snapshot, so its difference from the gap at rest is noisy. A gap is at Γ. It passes over one filled level for every 20 anions, and up to as many empty ones that are spread over fewer than ten atoms. The optical permittivity is from r²SCAN in VASP.", "check_against_measurements": {"summary": "Barriers for holes were compared with 18 photoemission values from three groups, mostly of simple oxides on GaN. A change of insulator within one group's values was 0.63 eV off, against 1.03 eV for predicting no change, but among the metal oxides alone it was hardly better than predicting no change. Barriers for electrons failed the same check (1.6 eV off, no better than no change), and oxynitrides, the interface's own dipole and the other properties are unchecked.", "properties": {"barrier for holes": {"bar": "missed, with an error in a change of 0.63 eV, where 0.5 was allowed and predicting no change gives 1.03", "least_change_taken_as_resolved": "0.65 eV"}}, "failed": {"barrier for electrons": "an error in a change of 1.63 eV, against a bar of 0.50 and 1.60 for predicting no change"}}, "known_limit": "Against 12 measured cases on GaN and SiC, ten of this method's conduction edges were within about 0.8 eV, as often high as low. MgO's was about 3 eV too low, and that of an oxide of Al and Ti 1.5 eV too high. So a change in the barrier for electrons between insulators was no better than predicting none.", "caveats": ["By our own rule, a cell is partly crystallised if its cations' strongest Bragg peak is over half a perfect crystal's. Glassy ones have 0.15 to 0.4 of it, and some lie between.", "The hybrid's gaps of these glasses can miss those of real films by about 2 eV either way. Silica's is 9.9 eV against a measured 8.9 (Afanas'ev and Stesmans, 2000), and MgO's barriers on GaN are 2.3 eV for holes and 0.1 for electrons, against a measured 1.2 and 2.8 (Supardan and colleagues, 2019)."], "quench_ps": 14.4, "partly_crystallised": false, "density_g_cm3": 5.126, "optical_permittivity_zz": 4.365, "gap_ev": {"r2scan": 4.151, "hse06": 5.207, "dielectric_dependent_pbe0": 5.777, "dielectric_dependent_pbe0_with_vibrations": 5.476}, "cations": {"Mg": {"anions_around": 5.0, "median_bond_angstrom": 2.048}, "Zr": {"anions_around": 6.406, "median_bond_angstrom": 2.122}}, "largest_force_left_ev_angstrom": 0.03, "structure_from_learned_potential": {"lattice_angstrom": [[11.015, 0.0, 0.0], [0.0, 11.015, 0.0], [0.0, 0.0, 11.015]], "sites_fractional": [["O", 0.2011, 0.6749, 0.0618], ["O", 0.2955, 0.6773, 0.2686], ["O", 0.1514, 0.7673, 0.8405], ["O", 0.3605, 0.3175, 0.0091], ["O", 0.8828, 0.3296, 0.0195], ["O", 0.0011, 0.8065, 0.003], ["Zr", 0.9284, 0.7974, 0.372], ["Zr", 0.8029, 0.7246, 0.6552], ["Zr", 0.7417, 0.2621, 0.2635], ["O", 0.7383, 0.0634, 0.5274], ["Zr", 0.6322, 0.4434, 0.7013], ["O", 0.9335, 0.221, 0.2672], ["O", 0.7825, 0.7871, 0.214], ["Zr", 0.6543, 0.9562, 0.86], ["Zr", 0.4358, 0.1723, 0.7563], ["O", 0.6046, 0.29, 0.1413], ["Zr", 0.1963, 0.8298, 0.1707], ["O", 0.1003, 0.3389, 0.7572], ["O", 0.1371, 0.2164, 0.103], ["O", 0.1302, 0.9657, 0.6942], ["Zr", 0.812, 0.4658, 0.9214], ["Zr", 0.7565, 0.605, 0.1977], ["Zr", 0.5, 0.9288, 0.0973], ["O", 0.5327, 0.8625, 0.2618], ["O", 0.9676, 0.5318, 0.8314], ["O", 0.4196, 0.0896, 0.1461], ["Zr", 0.1624, 0.7872, 0.632], ["O", 0.139, 0.4613, 0.0247], ["O", 0.3429, 0.4227, 0.4965], ["O", 0.806, 0.2777, 0.4522], ["Mg", 0.0284, 0.4847, 0.6673], ["O", 0.3588, 0.0566, 0.6417], ["O", 0.2537, 0.1768, 0.8442], ["O", 0.1729, 0.6014, 0.6181], ["Zr", 0.2884, 0.1343, 0.024], ["O", 0.2835, 0.9158, 0.3055], ["Zr", 0.5258, 0.4183, 0.0394], ["O", 0.0132, 0.0852, 0.864], ["O", 0.96, 0.7966, 0.6996], ["Mg", 0.6028, 0.6753, 0.8541], ["O", 0.1876, 0.198, 0.5515], ["O", 0.5957, 0.6097, 0.2889], ["O", 0.6236, 0.387, 0.89], ["Zr", 0.0532, 0.6264, 0.9559], ["Zr", 0.2744, 0.054, 0.4578], ["Zr", 0.3453, 0.5417, 0.6516], ["Mg", 0.0293, 0.3593, 0.1347], ["O", 0.7535, 0.1156, 0.8404], ["O", 0.5238, 0.8102, 0.9345], ["O", 0.0204, 0.8751, 0.2202], ["Zr", 0.4652, 0.8932, 0.6469], ["O", 0.4098, 0.5707, 0.0213], ["Zr", 0.3365, 0.7158, 0.9163], ["Zr", 0.1041, 0.1565, 0.715], ["O", 0.9007, 0.5823, 0.0559], ["O", 0.3094, 0.864, 0.5253], ["O", 0.071, 0.8004, 0.4751], ["O", 0.7875, 0.4379, 0.2716], ["O", 0.8979, 0.6183, 0.3383], ["O", 0.0267, 0.3987, 0.4972], ["O", 0.9359, 0.1491, 0.6306], ["O", 0.7381, 0.5914, 0.7833], ["Zr", 0.1946, 0.3477, 0.4289], ["Zr", 0.8512, 0.8884, 0.0805], ["O", 0.2884, 0.2096, 0.3387], ["O", 0.7831, 0.8053, 0.4901], ["O", 0.4276, 0.6323, 0.4949], ["O", 0.6399, 0.8136, 0.728], ["O", 0.5019, 0.5721, 0.7469], ["Zr", 0.4707, 0.1989, 0.2923], ["Zr", 0.274, 0.5228, 0.1627], ["O", 0.3566, 0.7661, 0.7311], ["O", 0.5822, 0.3168, 0.3751], ["O", 0.1732, 0.997, 0.084], ["O", 0.8239, 0.8816, 0.8875], ["O", 0.4188, 0.4315, 0.2347], ["O", 0.3389, 0.8515, 0.0485], ["Zr", 0.4057, 0.7827, 0.3786], ["O", 0.7969, 0.3551, 0.7292], ["O", 0.6734, 0.9607, 0.0485], ["Zr", 0.8576, 0.4661, 0.4515], ["O", 0.5752, 0.0382, 0.7102], ["Zr", 0.2353, 0.3806, 0.8744], ["O", 0.4594, 0.0701, 0.9126], ["O", 0.8555, 0.9811, 0.3483], ["O", 0.6665, 0.494, 0.5226], ["O", 0.6477, 0.1, 0.282], ["O", 0.9013, 0.0592, 0.09], ["Zr", 0.7419, 0.1816, 0.6727], ["Zr", 0.5166, 0.4911, 0.3955], ["Zr", 0.0141, 0.9034, 0.8401], ["Zr", 0.6686, 0.9561, 0.3973], ["O", 0.3674, 0.3638, 0.7404], ["Mg", 0.8832, 0.1685, 0.9496], ["O", 0.5773, 0.2685, 0.664], ["O", 0.2569, 0.5572, 0.8328], ["O", 0.5465, 0.8507, 0.4952], ["O", 0.6707, 0.5531, 0.0376], ["O", 0.4557, 0.0678, 0.4187], ["Zr", 0.9159, 0.1262, 0.449], ["O", 0.8917, 0.5813, 0.5881], ["Zr", 0.0487, 0.0808, 0.1994], ["O", 0.1503, 0.4285, 0.2663], ["O", 0.0861, 0.0685, 0.3831]]}, "structure_after_r2scan": {"lattice_angstrom": [[10.873, 0.082, 0.213], [0.082, 11.095, 0.178], [0.213, 0.178, 11.03]], "sites_fractional": [["O", 0.1887, 0.6749, 0.0705], ["O", 0.305, 0.6655, 0.2732], ["O", 0.1536, 0.7669, 0.8461], ["O", 0.362, 0.3107, 0.9982], ["O", 0.8587, 0.3167, 0.0493], ["O", 0.961, 0.792, 0.9873], ["Zr", 0.9319, 0.79, 0.357], ["Zr", 0.8026, 0.7396, 0.6568], ["Zr", 0.7603, 0.2659, 0.2501], ["O", 0.7525, 0.0599, 0.522], ["Zr", 0.6375, 0.4641, 0.7088], ["O", 0.949, 0.2102, 0.2608], ["O", 0.7917, 0.7875, 0.2113], ["Zr", 0.6486, 0.9945, 0.8451], ["Zr", 0.4265, 0.1847, 0.743], ["O", 0.6032, 0.283, 0.1465], ["Zr", 0.2266, 0.8205, 0.182], ["O", 0.0899, 0.3362, 0.7565], ["O", 0.1358, 0.1988, 0.0896], ["O", 0.1252, 0.9653, 0.6937], ["Zr", 0.8014, 0.4717, 0.953], ["Zr", 0.7458, 0.609, 0.2166], ["Zr", 0.516, 0.93, 0.0997], ["O", 0.5619, 0.8713, 0.2609], ["O", 0.9556, 0.5257, 0.8483], ["O", 0.424, 0.0865, 0.145], ["Zr", 0.145, 0.7882, 0.6211], ["O", 0.1293, 0.456, 0.0321], ["O", 0.334, 0.4174, 0.4943], ["O", 0.8183, 0.2681, 0.445], ["Mg", 0.0093, 0.4833, 0.6749], ["O", 0.3413, 0.0805, 0.628], ["O", 0.2476, 0.1761, 0.843], ["O", 0.1675, 0.6066, 0.6266], ["Zr", 0.2961, 0.1264, 0.0187], ["O", 0.3151, 0.8995, 0.3144], ["Zr", 0.5193, 0.4099, 0.0442], ["O", 0.0073, 0.0925, 0.8633], ["O", 0.9623, 0.7982, 0.7049], ["Mg", 0.5838, 0.7132, 0.8378], ["O", 0.1399, 0.182, 0.5226], ["O", 0.5727, 0.6302, 0.307], ["O", 0.6395, 0.3948, 0.8944], ["Zr", 0.0427, 0.6254, 0.9632], ["Zr", 0.2785, 0.0454, 0.4454], ["Zr", 0.3344, 0.5293, 0.6515], ["Mg", 0.0371, 0.3378, 0.143], ["O", 0.7442, 0.1495, 0.8177], ["O", 0.6272, 0.8181, 0.9783], ["O", 0.0482, 0.8515, 0.2163], ["Zr", 0.4662, 0.9114, 0.6416], ["O", 0.4003, 0.5611, 0.019], ["Zr", 0.3184, 0.7037, 0.9145], ["Zr", 0.0997, 0.1554, 0.7116], ["O", 0.8914, 0.5763, 0.0752], ["O", 0.3134, 0.8569, 0.5459], ["O", 0.0703, 0.7984, 0.4666], ["O", 0.76, 0.44, 0.295], ["O", 0.8842, 0.6125, 0.3471], ["O", 0.0262, 0.4121, 0.5009], ["O", 0.9309, 0.1465, 0.631], ["O", 0.7266, 0.6086, 0.7951], ["Zr", 0.1863, 0.3422, 0.4296], ["Zr", 0.8029, 0.8789, 0.0491], ["O", 0.3072, 0.2064, 0.3506], ["O", 0.7901, 0.8123, 0.4862], ["O", 0.4217, 0.6214, 0.503], ["O", 0.6428, 0.8434, 0.7229], ["O", 0.4854, 0.5763, 0.7472], ["Zr", 0.4891, 0.1877, 0.2926], ["Zr", 0.2721, 0.5234, 0.1666], ["O", 0.4147, 0.805, 0.7908], ["O", 0.572, 0.3068, 0.39], ["O", 0.1921, 0.9794, 0.0772], ["O", 0.8238, 0.9244, 0.8609], ["O", 0.4252, 0.4339, 0.2284], ["O", 0.3757, 0.8236, 0.0493], ["Zr", 0.439, 0.7638, 0.3811], ["O", 0.8044, 0.3757, 0.6623], ["O", 0.6686, 0.0233, 0.0327], ["Zr", 0.8424, 0.4602, 0.4714], ["O", 0.5694, 0.0629, 0.6849], ["Zr", 0.2155, 0.3719, 0.8819], ["O", 0.4588, 0.0678, 0.8965], ["O", 0.8807, 0.979, 0.3423], ["O", 0.6496, 0.501, 0.5228], ["O", 0.6738, 0.107, 0.2847], ["O", 0.8984, 0.0288, 0.0804], ["Zr", 0.7386, 0.1995, 0.6394], ["Zr", 0.5077, 0.4779, 0.3996], ["Zr", 0.0115, 0.9111, 0.8428], ["Zr", 0.6807, 0.9573, 0.3989], ["O", 0.3453, 0.3609, 0.7347], ["Mg", 0.8575, 0.1573, 0.9548], ["O", 0.5712, 0.2955, 0.6762], ["O", 0.2425, 0.5497, 0.8376], ["O", 0.5553, 0.8405, 0.4996], ["O", 0.6613, 0.5342, 0.0723], ["O", 0.4745, 0.0498, 0.4199], ["Zr", 0.9408, 0.1192, 0.4467], ["O", 0.8813, 0.5925, 0.5926], ["Zr", 0.0432, 0.0506, 0.1843], ["O", 0.1524, 0.4129, 0.265], ["O", 0.1084, 0.0456, 0.3567]]}, "run_times": ["r²SCAN and HSE06 on the channel's crystal in our DFT code (8 atoms): 8 s on 16 vCPUs (Intel Xeon).", "melt, quench and vibrations of the glass with PET-MAD, 6 runs (104 atoms): 2,527 to 2,628 s each on 4 vCPUs (AMD EPYC).", "r²SCAN relaxation of the glass in our DFT code, 6 runs (104 atoms): 164 to 568 s each on 16 vCPUs (AMD EPYC).", "levels of the glass in our DFT code, once with HSE06 and twice with dielectric-dependent PBE0, 6 runs (104 atoms): 197 to 679 s each on 16 vCPUs (AMD EPYC, Intel Xeon).", "melt and quench of the insulator on the channel with PET-MAD, 10 runs (273 atoms): 1,093 to 2,692 s each on 16 vCPUs (AMD EPYC).", "r²SCAN relaxation of the stack in our DFT code, 10 runs (369 atoms): 146 to 376 s each on 16 vCPUs (AMD EPYC, Intel Xeon)."]}